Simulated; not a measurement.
{"formula": "NbSeO5", "space_group": "P1", "property": "Raman spectrum", "method": {"name": "harmonic modes at Γ, from force constants by displacements in r²SCAN+rVV10, and Born charges and Raman tensors by perturbation theory in r²SCAN, with Placzek's formula for a powder's areas at 532 nm and 300 K, off resonance", "program": "The DFT code, with our own scripts for the modes, their symmetries and their areas", "known_error": "In our tests on 40 insulators, half of 110 measured Raman lines were met within 1.4%, and nine in ten within 7%; the line of largest area was the one that is measured strongest in 8 of 10 crystals (whose spectra we took from memory), and no efficiency was set against a measured one."}, "notes": ["Strongest means of largest area. Widths aren't calculated, and a narrow line may stand taller.", "Only a few kinds of bond are examined in naming a mode's motion, so it may also stretch others.", "Stability away from Γ wasn't calculated.", "The remaining notes are on the crystal's structure and ground state.", "In a wide-gap oxide of Ti, V, Nb, Ta, Mo or W, the gap in r²SCAN+rVV10 is typically 0 to 15% below the measured edge of absorption, by our tests."], "structure": {"cell": {"a": 5.156, "b": 5.6, "c": 7.374, "alpha": 72.08, "beta": 69.9, "gamma": 84.29}, "sites": [["Nb", "1a", 0, 0, 0], ["Nb", "1a", 0.05, 0.9428, 0.5009], ["Se", "1a", 0.4379, 0.5808, 0.204], ["Se", "1a", 0.6074, 0.3734, 0.7203], ["O", "1a", -0.0115, 0.8737, 0.7832], ["O", "1a", 0.2018, 0.6299, 0.4163], ["O", "1a", 0.3163, 0.7763, 0.018], ["O", "1a", 0.2765, 0.2961, 0.8083], ["O", "1a", 0.3558, 0.1004, 0.4144], ["O", "1a", 0.6402, 0.674, 0.6306], ["O", "1a", 0.7037, 0.7552, 0.1838], ["O", "1a", 0.721, 0.2718, 0.9185], ["O", "1a", 0.7626, 0.239, 0.5423], ["O", "1a", 0.9804, 0.0767, 0.23]], "relaxed_in": "r²SCAN+rVV10", "starting_structure": "a calculated one from the Alexandria database"}, "values": {"lines_allowed_by_symmetry": 39, "strongest_line_cm-1": 85, "strongest_line_percent_of_area": 15, "strongest_line_efficiency_1e-9_per_cm_per_sr": 470, "total_efficiency_1e-9_per_cm_per_sr": 3100, "lines": [{"frequency_cm-1": 63, "symmetry": "A", "area_percent_of_strongest": 23, "kinetic_energy_and_motion": "O 85%"}, {"frequency_cm-1": 85, "symmetry": "A", "area_percent_of_strongest": 100, "kinetic_energy_and_motion": "Nb 57%, Se 23%, O 21%"}, {"frequency_cm-1": 108, "symmetry": "A", "area_percent_of_strongest": 14, "kinetic_energy_and_motion": "Nb 48%, O 33%, Se 19%"}, {"frequency_cm-1": 118, "symmetry": "A", "area_percent_of_strongest": 5, "kinetic_energy_and_motion": "O 63%, Nb 20%, Se 17%"}, {"frequency_cm-1": 141, "symmetry": "A", "area_percent_of_strongest": 19, "kinetic_energy_and_motion": "O 67%, Nb 17%, Se 16%"}, {"frequency_cm-1": 159, "symmetry": "A", "area_percent_of_strongest": 7, "kinetic_energy_and_motion": "O 72%, Nb 17%"}, {"frequency_cm-1": 163, "symmetry": "A", "area_percent_of_strongest": 26, "kinetic_energy_and_motion": "O 60%, Se 32%"}, {"frequency_cm-1": 180, "symmetry": "A", "area_percent_of_strongest": 11, "kinetic_energy_and_motion": "O 49%, Se 27%, Nb 24%"}, {"frequency_cm-1": 189, "symmetry": "A", "area_percent_of_strongest": 46, "kinetic_energy_and_motion": "O 49%, Nb 40%"}, {"frequency_cm-1": 203, "symmetry": "A", "area_percent_of_strongest": 19, "kinetic_energy_and_motion": "O 68%, Se 22%"}, {"frequency_cm-1": 213, "symmetry": "A", "area_percent_of_strongest": 13, "kinetic_energy_and_motion": "O 72%, Se 20%"}, {"frequency_cm-1": 216, "symmetry": "A", "area_percent_of_strongest": 10, "kinetic_energy_and_motion": "O 76%, Se 15%"}, {"frequency_cm-1": 224, "symmetry": "A", "area_percent_of_strongest": 7, "kinetic_energy_and_motion": "O 57%, Se 23%, Nb 20%"}, {"frequency_cm-1": 247, "symmetry": "A", "area_percent_of_strongest": 7, "kinetic_energy_and_motion": "O 85%"}, {"frequency_cm-1": 273, "symmetry": "A", "area_percent_of_strongest": 10, "kinetic_energy_and_motion": "O 81%"}, {"frequency_cm-1": 283, "symmetry": "A", "area_percent_of_strongest": 13, "kinetic_energy_and_motion": "O 72%, Nb 15%"}, {"frequency_cm-1": 299, "symmetry": "A", "area_percent_of_strongest": 8, "kinetic_energy_and_motion": "O 67%, Nb 21%"}, {"frequency_cm-1": 313, "symmetry": "A", "area_percent_of_strongest": 7, "kinetic_energy_and_motion": "O 92%"}, {"frequency_cm-1": 323, "symmetry": "A", "area_percent_of_strongest": 7, "kinetic_energy_and_motion": "O 88%"}, {"frequency_cm-1": 338, "symmetry": "A", "area_percent_of_strongest": 12, "kinetic_energy_and_motion": "O 92%"}, {"frequency_cm-1": 357, "symmetry": "A", "area_percent_of_strongest": 6, "kinetic_energy_and_motion": "O 74%, Se 23%"}, {"frequency_cm-1": 372, "symmetry": "A", "area_percent_of_strongest": 8, "kinetic_energy_and_motion": "O 51%, Nb 26%, Se 22%"}, {"frequency_cm-1": 395, "symmetry": "A", "area_percent_of_strongest": 8, "kinetic_energy_and_motion": "O 81%"}, {"frequency_cm-1": 422, "symmetry": "A", "area_percent_of_strongest": 12, "kinetic_energy_and_motion": "O 78%"}, {"frequency_cm-1": 429, "symmetry": "A", "area_percent_of_strongest": 5, "kinetic_energy_and_motion": "O 85%"}, {"frequency_cm-1": 434, "symmetry": "A", "area_percent_of_strongest": 9, "kinetic_energy_and_motion": "O 83%"}, {"frequency_cm-1": 453, "symmetry": "A", "area_percent_of_strongest": 9, "kinetic_energy_and_motion": "O 58%, Nb 34%"}, {"frequency_cm-1": 455, "symmetry": "A", "area_percent_of_strongest": 5, "kinetic_energy_and_motion": "O 88%"}, {"frequency_cm-1": 472, "symmetry": "A", "area_percent_of_strongest": 9, "kinetic_energy_and_motion": "O 73%"}, {"frequency_cm-1": 533, "symmetry": "A", "area_percent_of_strongest": 37, "kinetic_energy_and_motion": "O 92%; stretches Nb–O"}, {"frequency_cm-1": 621, "symmetry": "A", "area_percent_of_strongest": 21, "kinetic_energy_and_motion": "O 86%; stretches Se–O"}, {"frequency_cm-1": 669, "symmetry": "A", "area_percent_of_strongest": 10, "kinetic_energy_and_motion": "O 86%; stretches Se–O"}, {"frequency_cm-1": 756, "symmetry": "A", "area_percent_of_strongest": 23, "kinetic_energy_and_motion": "O 84%, Se 15%; stretches Se–O"}, {"frequency_cm-1": 797, "symmetry": "A", "area_percent_of_strongest": 28, "kinetic_energy_and_motion": "O 87%; stretches Se–O and Nb–O"}, {"frequency_cm-1": 842, "symmetry": "A", "area_percent_of_strongest": 12, "kinetic_energy_and_motion": "O 91%; stretches Se–O"}, {"frequency_cm-1": 880, "symmetry": "A", "area_percent_of_strongest": 38, "kinetic_energy_and_motion": "O 91%; stretches Se–O"}, {"frequency_cm-1": 924, "symmetry": "A", "area_percent_of_strongest": 19, "kinetic_energy_and_motion": "O 86%; stretches Se–O"}, {"frequency_cm-1": 941, "symmetry": "A", "area_percent_of_strongest": 19, "kinetic_energy_and_motion": "O 90%; stretches Nb–O and Se–O"}, {"frequency_cm-1": 985, "symmetry": "A", "area_percent_of_strongest": 15, "kinetic_energy_and_motion": "O 89%; stretches Nb–O"}], "optical_modes_by_where_symmetry_allows_them": {"Raman and infrared": "39A"}, "mean_electronic_permittivity": 4.18}, "ground_state": {"method": "r²SCAN+rVV10", "program": "dft", "energy_above_hull_meV_per_atom": 56, "magnetic_order": "none"}, "notes_on_the_results": {"notes": ["In the vibration at 85 cm⁻¹, with the largest move of an atom taken as 0.1 Å, the first-order changes of length include −0.04 to +0.05 Å for Nb–O (1.71 to 2.03 Å long, and changing most at 1.96).", "For the three strongest lines, the sites with at least 15% of the kinetic energy are: Nb2 (38%) and Nb1 (19%) in the A line at 85 cm⁻¹; Nb1 (29%) in the A line at 189 cm⁻¹; O9 (63%) and O4 (17%) in the A line at 880 cm⁻¹. An element's sites are numbered in the structure's order.", "Polar modes are given at their transverse frequencies, with only the Raman area that is scattered within about 15 cm⁻¹ of those. Their longitudinal and oblique waves scatter at other frequencies, up to 1001 cm⁻¹, and are left out of the lines, the total and the shares."]}, "run_times": {"this_property": ["r²SCAN+rVV10 finite-difference Γ-point phonons with their ground state (14 atoms, 48 k-points): 3.4 min on 16 vCPUs (Intel Xeon).", "r²SCAN DFPT permittivity and Born charges with their ground state (14 atoms, 48 k-points, further k-points of its own for the field's response): 10 s on 16 vCPUs (Intel Xeon).", "r²SCAN DFPT Raman tensors and χ⁽²⁾ with their ground state (14 atoms, 3×3×3 k-mesh, 48-point k-mesh for the density and further k-points of its own for the field's response): 2.1 min on 16 vCPUs (Intel Xeon).", "Together these used 91 vCPU-minutes."]}}